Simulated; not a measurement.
{"formula": "BaHo2CuO5", "space_group": "Pnma", "property": "the electronic and static permittivities, Born charges and optical vibrations at Γ", "method": {"name": "the dielectric response, starting from the crystal as relaxed in revPBE", "program": "Our DFT code and perhaps", "run_in": "revPBE", "as_run": ["Our DFT code calculated the response to a field by perturbation theory in revPBE, for the relaxed crystal, in its magnetic order and averaged over that order's domains."], "by_quantity": ["birefringence: revPBE, of the electrons alone, at long wavelengths; in size", "refractive index: revPBE, of the electrons alone, at long wavelengths"], "in_general": "Perturbation theory gives the electronic permittivity and, except in most magnets, the Born charges. Where it can't take the ground state's functional, another stands in. Harmonic vibrations give the ions' part. Against measurements, r²SCAN's electronic permittivity was typically 5% off (HSE06's 2%), at worst 31% high or 66% low, and the top frequency 3%. Across 120 crystals, r²SCAN's static permittivity was typically 4% off below 20, and 21% above. Our DFT code gives the electrons' response and force constants. A repeat uses VASP. Our own scripts take slopes where runs give only forces or Berry phases, impose symmetry and sum rules, find the modes, and apply Gonze and Lee's formulas.", "caveats": ["In our tests r²SCAN's ε∞ was 7% above measurement in GaAs, but 29% in Cu₂O, whose band edge has d states.", "Our PAW files hold the 4f electrons of Ho in the core, as those of a trivalent ion, so its 4f moments and levels are left out unless a method treats that shell by name."]}, "caution": "Some of these results are doubtful; see the notes after them.", "structure": {"cell": {"a": 12.272, "b": 5.717, "c": 7.281}, "sites": [["Ba", "4c", 0.0951, 0.25, 0.0671], ["Ho", "4c", 0.2139, 0.25, 0.6115], ["Ho", "4c", 0.4264, 0.25, 0.8962], ["Cu", "4c", 0.3386, 0.25, 0.2787], ["O", "4c", 0.4014, 0.25, 0.5856], ["O", "8d", 0.069, 0.5049, 0.6583], ["O", "8d", 0.2283, 0.0033, 0.3549]], "relaxed_in": "revPBE", "starting_structure": "a measured one from the Crystallography Open Database"}, "values": {"electronic_permittivity": 6.24, "static_permittivity": null, "refractive_index": 2.498, "birefringence": 0.493, "lowest_optical_vibration_at_Γ_in_cm⁻¹": null, "highest_vibration_at_Γ_without_the_longitudinal_shift_in_cm⁻¹": null, "highest_vibration_at_Γ_with_the_longitudinal_shift_in_cm⁻¹": null}, "notes_on_the_results": {"notes": ["Our DFT code calculated the response to a field by perturbation theory in revPBE, for the relaxed crystal, in its magnetic order and averaged over that order's domains.", "Electronic permittivity ε∞, with the ions held: 6.73 along a, 7.20 along b and 4.79 along c, with a mean of 6.24. Well below the gap and above the vibrations, the mean gives a refractive index of 2.498, and the birefringence is 0.493. In revPBE, whose gaps are usually too narrow, the least direct gap is only 0.88 eV, so the index and the figures that follow from it may be too large. In our tests r²SCAN's ε∞ was 7% above measurement in GaAs, but 29% in Cu₂O, whose band edge has d states.", "Born charges in e, as means over directions, with their range over an element's sites: Ba +2.83, Ho +3.65 to +4.18, Cu +1.51, O −2.64 to −2.38.", "The run for the vibrations at Γ was stopped at our time limit, so neither they nor the static permittivity are given."], "on_the_method": {"caveats": ["In revPBE, whose gaps are usually too narrow, the least direct gap is only 0.88 eV, so the index and the figures that follow from it may be too large."]}}, "run_times": {"this_calculation": ["Our DFT code, revPBE DFPT Γ-point phonons, permittivity and Born charges with their ground state, unfinished (72 atoms, 32 k-points, spin-polarised): 15 h on 32 vCPUs (Intel Xeon).", "Our DFT code, revPBE DFPT permittivity and Born charges with their ground state (72 atoms, 32 k-points, 144-point k-mesh for the field's response in a reduced basis, spin-polarised): 47 min on 32 vCPUs (AMD EPYC).", "Together these used 505 vCPU-hours."]}}